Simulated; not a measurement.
{"formula": "NiSnGe", "space_group": "Pnma", "property": "optical response and colour of a metal", "method": {"name": "r²SCAN", "program": "dft", "known_error": "In our tests on 21 metals, its reflectance near 633 nm missed the measured one by 4 percentage points in the median, but by 19 to 28 in copper, TiN and AuAl₂, and in an earlier test by 38 in VN."}, "notes": ["The spectrum is that of independent particles, without local fields or spin–orbit coupling. The free electrons' damping isn't calculated, but taken as 0.1 eV. The transitions between bands are smeared by 0.1 eV, and their lifetimes, which would smooth peaks and dips, are left out.", "A reflectance is a flat surface's at normal incidence, and the colour is that of its mirror reflection in daylight. They and ε are means over polarisations. The film is free-standing and has that mean ε, and the sunlight is AM1.5G. The sphere is far smaller than the wavelength, and a value for a range is a mean over photon energy.", "The lowest plasmon is taken as the first energy at which ε₁ rises through zero with an ε₂ under 2, or under 5 if that zero is sharp. The strongest peak of energy loss can lie far higher. Over 8 eV ε₁ often grazes zero, so the plasmon can be many eV wide, and another zero could have counted. Its energy hasn't been tested against measurement.", "The remaining notes are on the crystal's structure and ground state.", "r²SCAN puts grey tin, the reference for Sn, about 0.1 eV per atom too far below white tin, the metal (against the real difference in Mehl et al., arXiv:2010.07168). So a metal's formation energy can be about 0.1 eV too high for each Sn atom, as our fit to measured intermetallics also finds, with a wide scatter. That changes its energy above the hull only where elemental Sn is a competing phase."], "values": {"unscreened_plasma_energy_of_free_electrons_eV": 5.54, "least_unscreened_plasma_energy_over_polarisations_eV": 5.37, "polarisation_of_plasmon_and_onset": "none, as they are those of the mean ε", "lowest_plasmon_eV": 16.05, "interband_onset_eV": null, "reflectance_percent": {"450 nm": 58, "550 nm": 65, "633 nm": 64, "650 nm": 62}, "permittivity_at_633_nm": {"ε1": -0.87, "ε2": 39}, "interband_ε2": {"0.5 eV": 57, "0.75 eV": 26, "1 eV": 21, "1.25 eV": 22, "1.5 eV": 23, "2 eV": 38, "3 eV": 13, "5 eV": 7.4}, "plasmonic_quality_−ε1/ε2_at_633_nm": 0.02, "colour_CIELAB": {"L*": 84, "a*": -2, "b*": 6, "C*": 7}, "sunlight_absorbed_by_an_opaque_piece_percent": 37, "daylight_through_a_10_nm_film_percent": 15, "width_of_hyperbolic_range_eV": 0.0, "absorption_of_a_small_sphere_in_water_um2_per_um3": {"400 to 700 nm": 13, "700 to 1350 nm": 5.2}, "mean_interband_ε2_from_800_to_2500_nm": 26}, "structure": {"cell": {"a": 8.521, "b": 4.191, "c": 5.962}, "sites": [["Ni", "4c", 0.1164, 0.25, 0.2316], ["Sn", "4c", 0.3683, 0.25, 0.9943], ["Ge", "4c", 0.3781, 0.25, 0.4945]], "relaxed_in": "r²SCAN", "starting_structure": "a calculated one from the Alexandria database"}, "ground_state": {"method": "r²SCAN", "program": "dft", "energy_above_hull_meV_per_atom": 88, "magnetic_order": "none"}, "notes_on_the_results": {"notes": ["The free electrons' plasma energy is 5.54 eV (5.4 along a, 5.5 along b and 5.7 along c). The mean ε₁ first rises through zero at 1.33 eV, but with an ε₂ of 23 that is too damped to count as a plasmon. The lowest zero that is sharp, or has little loss, is the plasmon at 16.05 eV.", "Up to 8 eV, the mean ε₂ of the transitions between bands has local peaks of 39 at 2.0 eV, 19 at 3.6 eV and 5.5 at 6.4 eV. It is already over 1 at 0.3 eV, the lowest energy that is looked at, so no onset is given. A clear window, in which it stays under 1 just above the plasmon, is looked for only where the plasmon lies under 5 eV.", "At 633 nm, by axis, ε is 0.74 + 37i along a, −0.52 + 40i along b and −2.8 + 41i along c. Depending on the polarisation, it reflects 63% along a, 64% along b and 66% along c, a contrast of 3 points.", "Between 0.5 and 5 eV, a small sphere of it in water absorbs with its most prominent peak at 3.04 eV, where its cross-section for each volume is 25 μm² per μm³ and ε is −1.6 + 13i for the polarisation that absorbs most. By 5 eV that cross-section has risen further, to 50. The sphere's plasmon needs ε₁ near −3.5 and a small ε₂.", "From 3.44 eV to 3.52 eV, ε₁ is negative for one polarisation and positive for another. But to count as hyperbolic it has to be larger in size than ε₂ in both, and no such range is 0.05 eV wide. Within that stretch it comes nearest at 3.48 eV, where ε is −0.56 + 18i along a, 0.67 + 18i along b and 0.56 + 19i along c."]}, "run_times": {"this_property": ["r²SCAN single point with independent-particle optics (12 atoms, 288 k-points, 144-point k-mesh for the optics, 177 bands, k·p interpolation between the k-points): 4.8 min on 4 vCPUs (Intel Xeon)."]}}